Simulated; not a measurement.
{"material": "amorphous Al₂Si₂O₇ on InP", "family": "amorphous insulators on silicon, germanium and other cubic channels", "design": {"channel": "InP", "host": "Si", "guest": "Al", "share": 0.5, "nitrogen": 0}, "what": "one periodic stack of amorphous Al₂Si₂O₇ and InP(001), with two interfaces", "formula": "Al30In48O117P40Si30", "method": "A stack is periodic, with two abrupt interfaces on InP(001), and has no native oxide, interlayer, hydrogen or fixed charge. Both of the channel's faces end in In. The insulator has just enough extra anions to take the electrons of the faces' cut bonds. The insulator was melted and quenched between the faces by the learned potential PET-MAD, with every mass set to 25 u, under restraints that keep the channel whole, its back bonds free of anions, the anions apart and the film unpolarised. Then r²SCAN relaxed it for up to about eight steps at one k-point, with the channel's inner planes held, and lined up the two sides by the potentials at their atoms. The insulator's edges are medians over 6 cells of the glass alone, which PET-MAD quenched and r²SCAN relaxed. They are from PBE0 with 1/ε∞ of exact exchange, in one snapshot of PET-MAD's zero-point and 300 K vibrations. The channel's edges are HSE06's at r²SCAN's lattice, with the valence edge raised as spin–orbit coupling raises r²SCAN's. The code is our DFT code, but for the channel's lattice and spin–orbit shift and the glass's ε∞, which are VASP's.", "check_against_measurements": {"summary": "This method failed its check, against internal photoemission from one group on 12 channels and photoemission from seven groups on silicon. Between channels, a change in the insulator's conduction edge over the channel's valence edge was 0.68 eV off (root mean square), where 0.5 was allowed and predicting no change gives 0.70. A change of insulator was 0.69 eV off for electrons, against 0.64, and 0.87 for holes, against 0.92. Without silica, both were about twice as far off as predicting no change. Against internal photoemission, the conduction edges of insulators other than silica lay 0.5 eV too low on silicon, on average, and 0.5 eV too high on germanium. Barriers for holes were 0.7 eV too high on average, and Al₂O₃'s and HfO₂'s on silicon 0.9 to 2.3 eV too high. Nine of the alloy channels weren't compared, SiGe among them. The channel's gap, which the barrier for electrons subtracts, is unchecked, as are the density, the permittivity and the bonds.", "properties": {}}, "caveats": ["The potential feels no long-range field, and it sets where the ions near the interface end up, and so the interface's dipole. Melting eight pairs again in r²SCAN moved their mean barriers by up to 0.7 eV, and the standard errors leave that out.", "A stack has a gap if r²SCAN gives it over 0.3 eV at its one k-point. The others are averaged in, and the mean is unsound if they are the majority.", "By our own rule, a cell is partly crystallised if its cations' strongest Bragg peak is over half a perfect crystal's. Glassy ones have 0.15 to 0.4 of it, and some lie between.", "The hybrid's gaps of these glasses can miss those of real films by about 2 eV either way. Silica's is 9.9 eV against a measured 8.9 (Afanas'ev and Stesmans, 2000)."], "against_photoemission": "This very pair wasn't compared. In the check's Al₂O₃ on InP, the insulator's conduction edge over the channel's valence edge is within 0.1 eV of one group's measured value, and the barrier for holes is 1.08 eV above what follows from that group's gap of the insulator. This design may miss by another amount.", "this_stack": {"electron_barrier_ev": 4.225, "hole_barrier_ev": 3.0, "r2scan_gap_at_one_k_point_ev": 1.053}, "mean_of_all_stacks": {"electron_barrier_ev": 4.414, "hole_barrier_ev": 2.811, "percent_with_a_gap": 100.0}, "partly_crystallised": false, "strongest_bragg_peak_of_the_cations": 0.206, "mean_atom_of_the_channel_faces": {"bonds_to_insulator_anions": 2.5, "bonds_to_insulator_cations": 0.375, "bonds_along_the_face": 0.0, "share_with_under_four_bonds": 0.062}, "largest_force_left_ev_angstrom": 0.196, "quench_ps": 13.8, "structure_from_learned_potential": {"lattice_angstrom": [[11.81, 0.0, 0.0], [0.0, 11.81, 0.0], [0.0, 0.0, 34.742]], "sites_fractional": [["In", 0.0019, 0.037, 0.4279], ["In", 0.2567, 0.2373, 0.4171], ["In", 0.0152, 0.5152, 0.4233], ["In", 0.264, 0.7737, 0.4242], ["In", 0.4939, 0.9874, 0.4348], ["In", 0.6809, 0.219, 0.4216], ["In", 0.5304, 0.5568, 0.437], ["In", 0.756, 0.759, 0.4171], ["P", 0.1349, 0.3812, 0.3828], ["P", 0.3896, 0.1126, 0.3809], ["P", 0.1269, 0.8959, 0.3856], ["P", 0.3843, 0.6319, 0.3864], ["P", 0.6139, 0.3914, 0.3857], ["P", 0.864, 0.1418, 0.3854], ["P", 0.6204, 0.8837, 0.3822], ["P", 0.8796, 0.6222, 0.38], ["In", 0.0007, 0.2551, 0.3411], ["In", 0.2538, 0.0029, 0.339], ["In", 0.0067, 0.7582, 0.3417], ["In", 0.2593, 0.5073, 0.3407], ["In", 0.5033, 0.2552, 0.3401], ["In", 0.7533, 0.0036, 0.3408], ["In", 0.5029, 0.7535, 0.3401], ["In", 0.7491, 0.4954, 0.3403], ["P", 0.125, 0.125, 0.2974], ["P", 0.375, 0.375, 0.2974], ["P", 0.125, 0.625, 0.2974], ["P", 0.375, 0.875, 0.2974], ["P", 0.625, 0.125, 0.2974], ["P", 0.875, 0.375, 0.2974], ["P", 0.625, 0.625, 0.2974], ["P", 0.875, 0.875, 0.2974], ["In", 0.0, 0.0, 0.2549], ["In", 0.25, 0.25, 0.2549], ["In", 0.0, 0.5, 0.2549], ["In", 0.25, 0.75, 0.2549], ["In", 0.5, 0.0, 0.2549], ["In", 0.75, 0.25, 0.2549], ["In", 0.5, 0.5, 0.2549], ["In", 0.75, 0.75, 0.2549], ["P", 0.125, 0.375, 0.2125], ["P", 0.375, 0.125, 0.2125], ["P", 0.125, 0.875, 0.2125], ["P", 0.375, 0.625, 0.2125], ["P", 0.625, 0.375, 0.2125], ["P", 0.875, 0.125, 0.2125], ["P", 0.625, 0.875, 0.2125], ["P", 0.875, 0.625, 0.2125], ["In", 0.0, 0.25, 0.17], ["In", 0.25, 0.0, 0.17], ["In", 0.0, 0.75, 0.17], ["In", 0.25, 0.5, 0.17], ["In", 0.5, 0.25, 0.17], ["In", 0.75, 0.0, 0.17], ["In", 0.5, 0.75, 0.17], ["In", 0.75, 0.5, 0.17], ["P", 0.125, 0.125, 0.1275], ["P", 0.375, 0.375, 0.1275], ["P", 0.125, 0.625, 0.1275], ["P", 0.375, 0.875, 0.1275], ["P", 0.625, 0.125, 0.1275], ["P", 0.875, 0.375, 0.1275], ["P", 0.625, 0.625, 0.1275], ["P", 0.875, 0.875, 0.1275], ["In", 0.9859, 0.0128, 0.0868], ["In", 0.2516, 0.2523, 0.0838], ["In", 0.9997, 0.503, 0.0827], ["In", 0.2575, 0.7405, 0.0882], ["In", 0.5078, 0.995, 0.0866], ["In", 0.7496, 0.2502, 0.0829], ["In", 0.496, 0.5007, 0.0843], ["In", 0.7528, 0.7507, 0.0863], ["P", 0.1412, 0.3918, 0.0382], ["P", 0.3844, 0.1201, 0.0445], ["P", 0.1249, 0.8782, 0.0578], ["P", 0.3673, 0.6253, 0.0394], ["P", 0.6182, 0.373, 0.0416], ["P", 0.8771, 0.1286, 0.0353], ["P", 0.6463, 0.8895, 0.045], ["P", 0.883, 0.6422, 0.0415], ["In", 0.0386, 0.2373, 0.003], ["In", 0.248, 0.9855, 0.0126], ["In", 0.035, 0.7876, 0.002], ["In", 0.2405, 0.5312, 0.9832], ["In", 0.4958, 0.2417, 0.9966], ["In", 0.7672, 0.0042, 0.9848], ["In", 0.5202, 0.7543, 0.0116], ["In", 0.7411, 0.5176, 0.0083], ["O", 0.086, 0.6271, 0.9745], ["O", 0.0787, 0.8056, 0.6295], ["Al", 0.1817, 0.5423, 0.769], ["Al", 0.9513, 0.103, 0.6707], ["O", 0.6739, 0.5525, 0.6848], ["Si", 0.661, 0.1343, 0.8201], ["Si", 0.5531, 0.7941, 0.5654], ["O", 0.8931, 0.871, 0.4347], ["Si", 0.0948, 0.9315, 0.7262], ["Al", 0.7361, 0.467, 0.6514], ["O", 0.4066, 0.8422, 0.4575], ["Si", 0.5981, 0.579, 0.8648], ["O", 0.1507, 0.0481, 0.8408], ["O", 0.3762, 0.7199, 0.6647], ["O", 0.7132, 0.9991, 0.7094], ["O", 0.9778, 0.0108, 0.6327], ["O", 0.201, 0.9954, 0.6313], ["O", 0.6226, 0.4527, 0.8472], ["O", 0.6555, 0.6715, 0.4577], ["O", 0.5127, 0.9091, 0.832], ["O", 0.5118, 0.4171, 0.4711], ["O", 0.0056, 0.3613, 0.6113], ["O", 0.3339, 0.4134, 0.5203], ["Al", 0.5566, 0.7862, 0.853], ["Al", 0.3201, 0.9527, 0.7395], ["O", 0.1695, 0.1223, 0.9851], ["O", 0.2934, 0.4834, 0.6571], ["O", 0.5912, 0.5998, 0.9835], ["Si", 0.2692, 0.332, 0.7477], ["Al", 0.3247, 0.0328, 0.6523], ["O", 0.6357, 0.7059, 0.5443], ["O", 0.6004, 0.9208, 0.5692], ["Al", 0.1315, 0.3761, 0.9076], ["O", 0.5576, 0.2574, 0.9027], ["Si", 0.5487, 0.4493, 0.5918], ["O", 0.2342, 0.24, 0.8951], ["O", 0.3768, 0.1804, 0.6476], ["O", 0.1069, 0.663, 0.4427], ["O", 0.0195, 0.2342, 0.6725], ["O", 0.8166, 0.8844, 0.8909], ["O", 0.0197, 0.0271, 0.7084], ["Si", 0.2119, 0.1778, 0.943], ["O", 0.7748, 0.0812, 0.924], ["O", 0.3977, 0.82, 0.7362], ["Si", 0.98, 0.3532, 0.657], ["O", 0.8232, 0.3024, 0.8897], ["Si", 0.6875, 0.1008, 0.6778], ["Al", 0.3793, 0.3428, 0.9197], ["O", 0.3041, 0.2762, 0.5812], ["Si", 0.9418, 0.5256, 0.5102], ["Si", 0.556, 0.9022, 0.9369], ["O", 0.0969, 0.2668, 0.9436], ["Al", 0.5474, 0.3162, 0.8568], ["O", 0.4346, 0.937, 0.6362], ["O", 0.1801, 0.8742, 0.972], ["O", 0.5899, 0.6775, 0.7419], ["O", 0.0485, 0.8912, 0.9018], ["O", 0.1328, 0.6194, 0.8145], ["Si", 0.4138, 0.2273, 0.6032], ["O", 0.6987, 0.0859, 0.7798], ["O", 0.0335, 0.8371, 0.8253], ["Al", 0.773, 0.3866, 0.8504], ["Al", 0.2183, 0.1078, 0.7897], ["O", 0.8288, 0.5956, 0.5053], ["O", 0.2538, 0.4361, 0.9301], ["O", 0.2763, 0.4165, 0.7892], ["O", 0.507, 0.325, 0.6077], ["O", 0.1875, 0.0297, 0.5057], ["O", 0.396, 0.6273, 0.9467], ["O", 0.4323, 0.605, 0.4933], ["O", 0.4471, 0.8533, 0.9646], ["Al", 0.3512, 0.5963, 0.6298], ["O", 0.9148, 0.8871, 0.9718], ["O", 0.2097, 0.0574, 0.9151], ["O", 0.383, 0.2923, 0.7273], ["O", 0.5849, 0.179, 0.6963], ["O", 0.01, 0.4641, 0.9156], ["O", 0.2373, 0.7449, 0.4927], ["O", 0.5907, 0.8965, 0.7586], ["O", 0.8587, 0.4786, 0.9639], ["Al", 0.9197, 0.8427, 0.9239], ["Si", 0.7064, 0.6168, 0.7237], ["Si", 0.1278, 0.6804, 0.6254], ["O", 0.4671, 0.543, 0.6089], ["O", 0.2136, 0.8766, 0.7059], ["O", 0.2686, 0.2046, 0.8284], ["O", 0.4612, 0.1153, 0.5837], ["O", 0.964, 0.6323, 0.8525], ["Si", 0.7089, 0.9688, 0.7536], ["Al", 0.1842, 0.9041, 0.9228], ["O", 0.9657, 0.4457, 0.4734], ["O", 0.4006, 0.3658, 0.8659], ["Si", 0.183, 0.502, 0.682], ["O", 0.4963, 0.6514, 0.8463], ["O", 0.5783, 0.5558, 0.9101], ["Si", 0.0239, 0.7066, 0.8168], ["O", 0.522, 0.1377, 0.8252], ["O", 0.5396, 0.4573, 0.545], ["O", 0.9282, 0.0537, 0.8624], ["O", 0.0606, 0.4514, 0.6761], ["Al", 0.4396, 0.188, 0.6966], ["O", 0.6764, 0.4606, 0.6073], ["O", 0.1603, 0.6446, 0.6741], ["O", 0.1725, 0.2532, 0.5206], ["O", 0.0316, 0.8197, 0.496], ["Si", 0.2437, 0.3441, 0.5464], ["O", 0.039, 0.4786, 0.7766], ["Si", 0.5361, 0.8005, 0.7308], ["Al", 0.2718, 0.7355, 0.7052], ["Al", 0.6306, 0.1434, 0.9247], ["O", 0.1619, 0.4381, 0.5651], ["O", 0.6943, 0.687, 0.8599], ["Al", 0.8869, 0.7881, 0.7484], ["O", 0.8013, 0.7134, 0.7177], ["O", 0.8541, 0.3994, 0.6658], ["O", 0.1137, 0.1618, 0.4503], ["O", 0.9424, 0.4625, 0.5512], ["O", 0.3629, 0.0451, 0.8644], ["O", 0.6151, 0.0972, 0.4534], ["Al", 0.3916, 0.7631, 0.9253], ["Si", 0.4538, 0.4717, 0.509], ["O", 0.7948, 0.5113, 0.8871], ["O", 0.0722, 0.9352, 0.5695], ["O", 0.7053, 0.0581, 0.8556], ["O", 0.1939, 0.2256, 0.7599], ["Si", 0.1092, 0.702, 0.4877], ["O", 0.6693, 0.8757, 0.96], ["O", 0.3434, 0.2289, 0.9536], ["Si", 0.4403, 0.0226, 0.8265], ["O", 0.8114, 0.153, 0.6734], ["Al", 0.0357, 0.9567, 0.854], ["O", 0.812, 0.8965, 0.7705], ["O", 0.4329, 0.7964, 0.5431], ["O", 0.1387, 0.4057, 0.8555], ["Si", 0.4774, 0.8089, 0.6487], ["Al", 0.8922, 0.5218, 0.775], ["O", 0.0257, 0.8232, 0.7399], ["Si", 0.201, 0.155, 0.4889], ["Al", 0.3867, 0.7493, 0.5001], ["Al", 0.0345, 0.4902, 0.83], ["O", 0.5269, 0.8042, 0.9032], ["O", 0.8835, 0.4427, 0.8208], ["O", 0.7612, 0.5264, 0.7548], ["O", 0.0548, 0.6099, 0.5151], ["O", 0.9266, 0.6752, 0.7837], ["O", 0.21, 0.4425, 0.7255], ["O", 0.6407, 0.0507, 0.6382], ["O", 0.4678, 0.4164, 0.9556], ["O", 0.5324, 0.7552, 0.6112], ["O", 0.3604, 0.0269, 0.7876], ["Si", 0.0819, 0.9418, 0.6158], ["O", 0.1767, 0.9896, 0.7609], ["O", 0.2797, 0.8155, 0.9019], ["Al", 0.8342, 0.6499, 0.8783], ["O", 0.5608, 0.8214, 0.6854], ["O", 0.6791, 0.2693, 0.8297], ["O", 0.3217, 0.1841, 0.4691], ["O", 0.5412, 0.025, 0.9202], ["Al", 0.0719, 0.9584, 0.5222], ["O", 0.2419, 0.6497, 0.7437], ["Al", 0.8632, 0.4137, 0.9173], ["Al", 0.2733, 0.3527, 0.8356], ["Al", 0.5499, 0.0136, 0.6027], ["Si", 0.5098, 0.5469, 0.9496], ["Si", 0.0394, 0.4644, 0.5838], ["Si", 0.246, 0.1174, 0.8677], ["Si", 0.903, 0.8748, 0.481], ["Al", 0.9714, 0.5762, 0.9479], ["O", 0.7941, 0.8227, 0.4995], ["O", 0.2466, 0.6663, 0.6041], ["O", 0.3613, 0.0532, 0.7039], ["O", 0.9507, 0.0023, 0.4918], ["O", 0.6361, 0.1604, 0.9753], ["O", 0.0417, 0.5845, 0.6083], ["Al", 0.7214, 0.6925, 0.505], ["O", 0.9017, 0.6913, 0.9235], ["Si", 0.8113, 0.0212, 0.8826]]}, "structure_after_r2scan": {"lattice_angstrom": [[11.81, 0.0, 0.0], [0.0, 11.81, 0.0], [0.0, 0.0, 34.742]], "sites_fractional": [["In", 0.9985, 0.0319, 0.4261], ["In", 0.2573, 0.2379, 0.4182], ["In", 0.0096, 0.5096, 0.4221], ["In", 0.2555, 0.7682, 0.4241], ["In", 0.4861, 0.9812, 0.4344], ["In", 0.6817, 0.2153, 0.4213], ["In", 0.5163, 0.5433, 0.4359], ["In", 0.7481, 0.7524, 0.4194], ["P", 0.1341, 0.3788, 0.3826], ["P", 0.3871, 0.1118, 0.381], ["P", 0.1256, 0.8939, 0.3846], ["P", 0.3772, 0.629, 0.3856], ["P", 0.6125, 0.3878, 0.3858], ["P", 0.8613, 0.1393, 0.3843], ["P", 0.6169, 0.8788, 0.3829], ["P", 0.8741, 0.6209, 0.3801], ["In", 0.9994, 0.2531, 0.3414], ["In", 0.2527, 0.0017, 0.339], ["In", 0.0036, 0.7557, 0.3425], ["In", 0.2565, 0.5053, 0.3405], ["In", 0.5018, 0.2531, 0.3405], ["In", 0.7498, 0.9995, 0.3415], ["In", 0.4997, 0.7501, 0.3406], ["In", 0.747, 0.4935, 0.3404], ["P", 0.125, 0.125, 0.2974], ["P", 0.375, 0.375, 0.2974], ["P", 0.125, 0.625, 0.2974], ["P", 0.375, 0.875, 0.2974], ["P", 0.625, 0.125, 0.2974], ["P", 0.875, 0.375, 0.2974], ["P", 0.625, 0.625, 0.2974], ["P", 0.875, 0.875, 0.2974], ["In", 0.0, 0.0, 0.2549], ["In", 0.25, 0.25, 0.2549], ["In", 0.0, 0.5, 0.2549], ["In", 0.25, 0.75, 0.2549], ["In", 0.5, 0.0, 0.2549], ["In", 0.75, 0.25, 0.2549], ["In", 0.5, 0.5, 0.2549], ["In", 0.75, 0.75, 0.2549], ["P", 0.125, 0.375, 0.2125], ["P", 0.375, 0.125, 0.2125], ["P", 0.125, 0.875, 0.2125], ["P", 0.375, 0.625, 0.2125], ["P", 0.625, 0.375, 0.2125], ["P", 0.875, 0.125, 0.2125], ["P", 0.625, 0.875, 0.2125], ["P", 0.875, 0.625, 0.2125], ["In", 0.0, 0.25, 0.17], ["In", 0.25, 0.0, 0.17], ["In", 0.0, 0.75, 0.17], ["In", 0.25, 0.5, 0.17], ["In", 0.5, 0.25, 0.17], ["In", 0.75, 0.0, 0.17], ["In", 0.5, 0.75, 0.17], ["In", 0.75, 0.5, 0.17], ["P", 0.125, 0.125, 0.1275], ["P", 0.375, 0.375, 0.1275], ["P", 0.125, 0.625, 0.1275], ["P", 0.375, 0.875, 0.1275], ["P", 0.625, 0.125, 0.1275], ["P", 0.875, 0.375, 0.1275], ["P", 0.625, 0.625, 0.1275], ["P", 0.875, 0.875, 0.1275], ["In", 0.9865, 0.0113, 0.086], ["In", 0.2516, 0.2499, 0.0833], ["In", 0.0009, 0.5002, 0.0825], ["In", 0.2589, 0.7386, 0.0876], ["In", 0.5051, 0.9971, 0.086], ["In", 0.7506, 0.2468, 0.0825], ["In", 0.4944, 0.501, 0.0837], ["In", 0.7529, 0.7499, 0.086], ["P", 0.137, 0.3838, 0.0365], ["P", 0.3741, 0.1105, 0.0421], ["P", 0.1152, 0.8653, 0.0566], ["P", 0.362, 0.6189, 0.0376], ["P", 0.6123, 0.3651, 0.0415], ["P", 0.8689, 0.1183, 0.0336], ["P", 0.6407, 0.885, 0.044], ["P", 0.8769, 0.6339, 0.0403], ["In", 0.0331, 0.2244, 0.003], ["In", 0.2379, 0.9673, 0.0105], ["In", 0.0228, 0.7706, 0.0005], ["In", 0.231, 0.514, 0.9799], ["In", 0.4885, 0.2343, 0.9963], ["In", 0.7522, 0.9837, 0.9832], ["In", 0.5167, 0.747, 0.0092], ["In", 0.7322, 0.5091, 0.0075], ["O", 0.0745, 0.6087, 0.9709], ["O", 0.0424, 0.8057, 0.6202], ["Al", 0.1532, 0.5082, 0.7656], ["Al", 0.9316, 0.1069, 0.6719], ["O", 0.6298, 0.5301, 0.6871], ["Si", 0.6348, 0.1073, 0.8187], ["Si", 0.5417, 0.7801, 0.5643], ["O", 0.8968, 0.8648, 0.4299], ["Si", 0.0633, 0.9183, 0.7246], ["Al", 0.6996, 0.4608, 0.6515], ["O", 0.4002, 0.8333, 0.4565], ["Si", 0.5826, 0.5559, 0.8638], ["O", 0.1274, 0.0227, 0.8394], ["O", 0.345, 0.7073, 0.6587], ["O", 0.697, 0.9732, 0.7081], ["O", 0.9639, 0.0213, 0.6322], ["O", 0.1839, 0.9799, 0.6289], ["O", 0.6015, 0.4279, 0.8467], ["O", 0.6438, 0.6526, 0.4558], ["O", 0.4908, 0.8819, 0.829], ["O", 0.4783, 0.4032, 0.4679], ["O", 0.9827, 0.3645, 0.6151], ["O", 0.3083, 0.4045, 0.5195], ["Al", 0.5378, 0.7624, 0.8514], ["Al", 0.2901, 0.9288, 0.7377], ["O", 0.1583, 0.1036, 0.9841], ["O", 0.2515, 0.4837, 0.6571], ["O", 0.5798, 0.5857, 0.9817], ["Si", 0.2397, 0.3017, 0.7453], ["Al", 0.3076, 0.013, 0.6501], ["O", 0.6264, 0.6969, 0.5417], ["O", 0.5899, 0.9056, 0.5694], ["Al", 0.1172, 0.3521, 0.9063], ["O", 0.5292, 0.2395, 0.9019], ["Si", 0.5173, 0.4387, 0.5898], ["O", 0.2096, 0.2151, 0.8928], ["O", 0.3614, 0.1596, 0.6464], ["O", 0.0973, 0.6599, 0.4407], ["O", 0.9889, 0.2434, 0.6771], ["O", 0.7961, 0.8611, 0.8896], ["O", 0.9986, 0.0226, 0.7078], ["Si", 0.1972, 0.1571, 0.9414], ["O", 0.754, 0.0579, 0.922], ["O", 0.3603, 0.7902, 0.7332], ["Si", 0.9521, 0.3632, 0.6608], ["O", 0.7917, 0.2786, 0.8918], ["Si", 0.668, 0.0802, 0.6787], ["Al", 0.3698, 0.3209, 0.918], ["O", 0.2888, 0.2581, 0.5796], ["Si", 0.933, 0.5121, 0.508], ["Si", 0.5363, 0.8843, 0.9348], ["O", 0.0828, 0.2471, 0.9433], ["Al", 0.5221, 0.2934, 0.8549], ["O", 0.4177, 0.9186, 0.633], ["O", 0.1626, 0.8558, 0.9701], ["O", 0.5586, 0.6603, 0.7436], ["O", 0.0296, 0.8702, 0.8997], ["O", 0.1267, 0.6174, 0.8016], ["Si", 0.3983, 0.2106, 0.6023], ["O", 0.672, 0.0609, 0.7781], ["O", 0.0039, 0.8073, 0.8242], ["Al", 0.7461, 0.3577, 0.8507], ["Al", 0.192, 0.0804, 0.7895], ["O", 0.8232, 0.588, 0.5034], ["O", 0.2411, 0.415, 0.927], ["O", 0.2501, 0.3896, 0.7868], ["O", 0.4874, 0.3123, 0.607], ["O", 0.174, 0.0154, 0.4997], ["O", 0.3812, 0.6082, 0.9454], ["O", 0.4152, 0.5938, 0.4918], ["O", 0.4269, 0.838, 0.9624], ["Al", 0.3091, 0.5831, 0.625], ["O", 0.8965, 0.8633, 0.9694], ["O", 0.192, 0.0345, 0.9139], ["O", 0.357, 0.264, 0.7265], ["O", 0.562, 0.1509, 0.6981], ["O", 0.9921, 0.437, 0.9141], ["O", 0.2264, 0.7393, 0.4911], ["O", 0.5503, 0.8837, 0.7538], ["O", 0.8419, 0.4666, 0.9618], ["Al", 0.902, 0.8195, 0.9215], ["Si", 0.6724, 0.5951, 0.7249], ["Si", 0.0955, 0.6807, 0.6191], ["O", 0.4201, 0.5243, 0.6021], ["O", 0.1802, 0.8608, 0.7035], ["O", 0.2474, 0.1781, 0.8268], ["O", 0.4498, 0.1014, 0.5821], ["O", 0.9539, 0.5929, 0.8462], ["Si", 0.6764, 0.9435, 0.752], ["Al", 0.1653, 0.8821, 0.9209], ["O", 0.9531, 0.4345, 0.4702], ["O", 0.3779, 0.3422, 0.863], ["Si", 0.1513, 0.5104, 0.6868], ["O", 0.48, 0.6274, 0.8455], ["O", 0.563, 0.5334, 0.9092], ["Si", 0.0082, 0.6787, 0.8109], ["O", 0.4962, 0.1094, 0.8231], ["O", 0.5182, 0.4407, 0.5425], ["O", 0.9049, 0.0287, 0.8593], ["O", 0.0217, 0.4693, 0.6809], ["Al", 0.4175, 0.1619, 0.6965], ["O", 0.6409, 0.4642, 0.6072], ["O", 0.1246, 0.6538, 0.6657], ["O", 0.1564, 0.2391, 0.5195], ["O", 0.0183, 0.8092, 0.4953], ["Si", 0.2243, 0.3302, 0.5467], ["O", 0.0111, 0.4543, 0.7783], ["Si", 0.5011, 0.7779, 0.7291], ["Al", 0.2347, 0.722, 0.6965], ["Al", 0.6121, 0.1272, 0.9234], ["O", 0.1422, 0.4209, 0.567], ["O", 0.6805, 0.6612, 0.8577], ["Al", 0.8533, 0.7638, 0.7466], ["O", 0.7687, 0.688, 0.7158], ["O", 0.8212, 0.4005, 0.6652], ["O", 0.1092, 0.1584, 0.4472], ["O", 0.9304, 0.4432, 0.5478], ["O", 0.3387, 0.0156, 0.8624], ["O", 0.6137, 0.0881, 0.4495], ["Al", 0.3726, 0.7441, 0.9242], ["Si", 0.4292, 0.459, 0.5074], ["O", 0.7812, 0.4862, 0.8842], ["O", 0.0507, 0.9523, 0.5668], ["O", 0.682, 0.0317, 0.8539], ["O", 0.1673, 0.1946, 0.7589], ["Si", 0.099, 0.6933, 0.4864], ["O", 0.647, 0.8541, 0.959], ["O", 0.328, 0.2078, 0.9503], ["Si", 0.4153, 0.9941, 0.8243], ["O", 0.7877, 0.1413, 0.6756], ["Al", 0.0121, 0.9298, 0.8517], ["O", 0.7698, 0.8623, 0.7708], ["O", 0.4219, 0.7857, 0.5421], ["O", 0.1147, 0.3786, 0.8535], ["Si", 0.4543, 0.7881, 0.6454], ["Al", 0.863, 0.4972, 0.7742], ["O", 0.9867, 0.813, 0.7362], ["Si", 0.1907, 0.1451, 0.4872], ["Al", 0.3759, 0.7391, 0.4992], ["Al", 0.9973, 0.4456, 0.8299], ["O", 0.5076, 0.7856, 0.9012], ["O", 0.8524, 0.4054, 0.8185], ["O", 0.7293, 0.5067, 0.7561], ["O", 0.0476, 0.595, 0.512], ["O", 0.903, 0.6502, 0.7799], ["O", 0.1728, 0.4029, 0.7235], ["O", 0.6241, 0.0343, 0.6381], ["O", 0.4528, 0.3992, 0.9559], ["O", 0.5174, 0.7345, 0.6092], ["O", 0.3338, 0.9978, 0.7858], ["Si", 0.0587, 0.9442, 0.6131], ["O", 0.1482, 0.9636, 0.7604], ["O", 0.259, 0.7906, 0.9003], ["Al", 0.8237, 0.6224, 0.8739], ["O", 0.5304, 0.7944, 0.6839], ["O", 0.6525, 0.242, 0.8294], ["O", 0.3144, 0.1743, 0.4697], ["O", 0.5242, 0.0076, 0.9183], ["Al", 0.0572, 0.9542, 0.5195], ["O", 0.1936, 0.5984, 0.7253], ["Al", 0.8432, 0.3911, 0.9172], ["Al", 0.25, 0.3266, 0.8333], ["Al", 0.5349, 0.9982, 0.6022], ["Si", 0.4964, 0.5296, 0.9492], ["Si", 0.0182, 0.4551, 0.5835], ["Si", 0.2241, 0.0923, 0.8664], ["Si", 0.8962, 0.8653, 0.4764], ["Al", 0.9601, 0.5557, 0.945], ["O", 0.7799, 0.8076, 0.4881], ["O", 0.2145, 0.6625, 0.5976], ["O", 0.3386, 0.0268, 0.7019], ["O", 0.9377, 0.9934, 0.4885], ["O", 0.6219, 0.1473, 0.9734], ["O", 0.0117, 0.5827, 0.6019], ["Al", 0.7104, 0.678, 0.5025], ["O", 0.8928, 0.6678, 0.9178], ["Si", 0.7893, 0.9972, 0.8807]]}, "definitions": "The barrier for holes is the channel's valence edge less the insulator's, and that for electrons is the insulator's conduction edge less the channel's. By our own rule, the glass's valence edge passes over one filled level for every 20 anions, which in oxides usually puts it 0.2 to 0.7 eV under the highest, and with nitrogen can put it further. Its conduction edge passes over up to as many empty levels that are spread over fewer than ten atoms.", "run_times": ["r²SCAN and HSE06 on the channel's crystal in our DFT code (8 atoms): 28 s on 16 vCPUs (AMD EPYC).", "melt, quench and vibrations of the glass with PET-MAD, 6 runs (121 atoms): 1,973 to 2,787 s each on 4 vCPUs (AMD EPYC).", "r²SCAN relaxation of the glass in our DFT code, 6 runs (121 atoms): 88 to 274 s each on 16 vCPUs (AMD EPYC).", "levels of the glass in our DFT code, once with HSE06 and twice with dielectric-dependent PBE0, 6 runs (121 atoms): 221 to 248 s each on 16 vCPUs (AMD EPYC).", "melt and quench of the insulator on the channel with PET-MAD, 10 runs (265 atoms): 907 to 1,501 s each on 16 vCPUs (AMD EPYC, Intel Xeon).", "r²SCAN relaxation of the stack in our DFT code, 10 runs (265 atoms): 253 to 641 s each on 16 vCPUs (Intel Xeon)."]}